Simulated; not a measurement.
{"formula": "SrY2O4", "space_group": "Pnma", "property": "dielectric response", "method": {"name": "r²SCAN perturbation theory, at 0 K", "program": "dft", "known_error": "In our tests against measurements, in r²SCAN, electronic permittivities of main-group and closed-shell compounds were typically 4% too high (65 crystals), and static ones under 20 were 4% off (85, mostly measured at room temperature)."}, "notes": ["The indices and the reflectance, at normal incidence, hold well below the gap and above the vibrations, and the polarisability is by Clausius and Mossotti's relation. A single permittivity is a mean over directions, and the single index and the reflectance follow from the mean electronic permittivity. The principal indices are listed lowest first, and the birefringence is their spread.", "Tensors have x along a and y in the plane of a and b, and a Born tensor is that of the atom at its site's listed position, with a row for each direction of the field. An element's sites are numbered in the structure's order.", "The listed frequencies are harmonic, at Γ and transverse, with each degenerate set given once. Stability away from Γ wasn't calculated.", "The remaining notes are on the crystal's structure and ground state.", "The gap in r²SCAN is typically 20 to 30% too narrow, by our tests."], "values": {"static_permittivity": 18.7, "electronic_permittivity": 3.86, "ionic_permittivity": 14.9, "refractive_index": 1.96, "principal_refractive_indices": [1.939, 1.965, 1.987], "birefringence": 0.048, "reflectance_below_the_gap": 0.106, "electronic_polarisability_Å3_per_formula_unit": 11.9, "static_permittivity_tensor": [[21.6, 0, 0], [0, 17.9, 0], [0, 0, 16.7]], "electronic_permittivity_tensor": [[3.76, 0, 0], [0, 3.95, 0], [0, 0, 3.86]], "born_charges_e": [{"site": "Sr", "mean": 2.47, "tensor": [[2.59, 0, 0.05], [0, 2.38, 0], [0.04, 0, 2.44]]}, {"site": "Y1", "mean": 3.76, "tensor": [[3.41, 0, -0.16], [0, 3.89, 0], [-0.07, 0, 3.96]]}, {"site": "Y2", "mean": 3.7, "tensor": [[3.47, 0, -0.22], [0, 4.1, 0], [-0.12, 0, 3.52]]}, {"site": "O1", "mean": -2.46, "tensor": [[-2.32, 0, 0], [0, -2.63, 0], [0.09, 0, -2.44]]}, {"site": "O2", "mean": -2.5, "tensor": [[-2.84, 0, -0.04], [0, -2.61, 0], [-0.06, 0, -2.04]]}, {"site": "O3", "mean": -2.45, "tensor": [[-2.32, 0, 0.02], [0, -2.57, 0], [-0.02, 0, -2.46]]}, {"site": "O4", "mean": -2.51, "tensor": [[-1.99, 0, 0.4], [0, -2.57, 0], [0.54, 0, -2.99]]}], "infrared_active_frequencies_cm-1": [74, 86, 89, 107, 118, 129, 148, 153, 166, 177, 202, 211, 220, 243, 266, 281, 285, 295, 298, 300, 334, 356, 373, 406, 420, 433, 480, 482, 544, 550, 587, 599], "permittivity_that_each_adds": [1.77, 0.09, 0.09, 0.07, 0.06, 0.02, 1.16, 0.97, 0.39, 0.33, 0.02, 0.06, 0.0, 0.03, 4.28, 0.03, 1.12, 2.31, 1.07, 0.24, 0.02, 0.03, 0.0, 0.29, 0.16, 0.23, 0.0, 0.0, 0.0, 0.0, 0.0, 0.02], "other_optical_frequencies_cm-1": [71, 78, 79, 86, 90, 101, 105, 110, 111, 115, 132, 132, 135, 141, 150, 178, 193, 202, 213, 221, 227, 253, 271, 272, 280, 293, 299, 316, 319, 321, 324, 330, 334, 350, 355, 357, 384, 391, 411, 418, 419, 419, 428, 434, 478, 485, 553, 605, 617], "highest_polar_longitudinal_frequency_cm-1": 628}, "measured": ["Measured: static permittivity 15.4 (polycrystal, microwave measurement at 11 GHz)."], "structure": {"cell": {"a": 10.073, "b": 3.409, "c": 11.921}, "sites": [["Sr", "4c", 0.2472, 0.25, 0.1496], ["Y", "4c", 0.0769, 0.25, 0.3879], ["Y", "4c", 0.0771, 0.25, 0.8895], ["O", "4c", 0.075, 0.25, 0.5774], ["O", "4c", 0.2886, 0.25, 0.825], ["O", "4c", 0.3743, 0.25, 0.5199], ["O", "4c", 0.4855, 0.25, 0.2839]], "relaxed_in": "r²SCAN", "starting_structure": "a measured one from the Crystallography Open Database"}, "ground_state": {"method": "r²SCAN", "program": "dft", "energy_above_hull_meV_per_atom": 0, "magnetic_order": "none"}, "notes_on_the_results": {"notes": ["Of the 14.9 that the ions add to the mean permittivity, 4.28 comes from the vibration at 266 cm⁻¹ (kinetic energy 81% O and 18% Y), 2.31 from that at 295 cm⁻¹ (65% O and 34% Y) and 1.77 from that at 74 cm⁻¹ (54% Y, 36% O and 10% Sr). The polar vibrations' mean frequency, weighted by what each adds and taken over inverse squares, is 158 cm⁻¹.", "The lowest optical vibration's kinetic energy is 47% Y and 44% Sr, and the highest one's 93% O.", "The structure's symmetry forbids piezoelectricity."]}, "run_times": {"this_property": ["r²SCAN DFPT Γ-point phonons, permittivity and Born charges with their ground state (28 atoms, 24 k-points, 24-point k-mesh for the field's response in a reduced basis): 8.4 min on 16 vCPUs (AMD EPYC)."]}}